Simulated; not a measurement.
{"formula": "Zn2Sn2Sb3As", "space_group": "C2", "property": "phonon spectrum", "method": {"name": "harmonic phonons by finite displacements in r²SCAN+rVV10", "program": "The DFT code for the forces and phonopy 4.13 for the dynamical matrices, with our own scripts for the force constants, their interpolation and the sums", "known_error": "In our tests of r²SCAN on insulators without moments, the highest optical frequency at Γ, without any longitudinal shift, was typically 1.3% from the measured one (91 crystals) and the entropy at 298 K 1.2% (62), with nine in ten within about 6 and 4%, but one soft polar mode was 30% too low. Those tests had phonopy's usual interpolation, and not this one, which hasn't been tested against measurement. It's least sure for the softest sound waves, which it can make too stiff or too soft, and so for the displacements, above all in layers, chains or molecules."}, "notes": ["The force constants are from frozen waves at 6 distinct wavevectors, on a superlattice that is at least 12 Å across.", "The band gap in r²SCAN+rVV10 is too small for Born charges, so the LO–TO splitting is left out near Γ, and the top of each band of modes may be too low. So may the highest frequency, and any gap between the bands may be too wide or not be real.", "The sums over the modes are given whether or not the crystal survives to each temperature, and leave out anharmonicity and thermal expansion.", "An instability between the calculated wavevectors could be missed, as could a weak one to a uniform strain.", "The Debye temperature is that of a Debye spectrum with the same mean frequency, and can lie far from the usual one, which rests on the sound waves.", "Wavevectors q are in the reciprocal axes of the conventional cell.", "The values leave out spin–orbit coupling.", "The remaining notes are on the crystal's structure and ground state.", "With spin–orbit coupling a gap in r²SCAN+rVV10 is usually too narrow, so it needn't be nearer the real one than the gap without."], "caution": "Some of these results are doubtful; see the notes after them.", "structure": {"cell": {"a": 13.814, "b": 6.173, "c": 6.169, "beta": 116.41}, "sites": [["Zn", "4c", 0.1188, 0, 0.8542], ["Sn", "4c", 0.1221, 0.5256, 0.3826], ["Sb", "2a", 0, 0.2395, 0], ["Sb", "4c", 0.2496, 0.2633, 0.7794], ["As", "2b", 0, 0.7847, 0.5]], "relaxed_in": "r²SCAN+rVV10", "starting_structure": "a calculated one from the Open Quantum Materials Database"}, "values": {"has_imaginary_modes": false, "highest_frequency_cm-1": 230, "optical_frequencies_at_gamma_cm-1": [50, 50, 69, 72, 73, 74, 144, 144, 153, 155, 160, 176, 182, 187, 189, 192, 195, 195, 212, 219, 228], "frequencies_at_zone_boundary_cm-1": {"q = (1/2, 1/2, 1/2)": [38, 38, 40, 41, 48, 51, 71, 72, 115, 120, 145, 151, 173, 174, 175, 176, 186, 190, 191, 194, 198, 213, 219, 229], "q = (1, 0, 0)": [42, 44, 45, 48, 50, 51, 54, 55, 94, 101, 159, 160, 170, 173, 181, 184, 186, 189, 191, 193, 203, 213, 217, 230], "q = (1, 0, 1/2)": [46, 51, 57, 57, 60, 62, 74, 76, 93, 109, 132, 136, 163, 167, 180, 182, 185, 188, 191, 193, 200, 215, 219, 228], "q = (1/2, 1/2, 0)": [47, 50, 56, 58, 60, 62, 74, 77, 94, 109, 133, 136, 161, 166, 179, 182, 184, 191, 192, 196, 197, 213, 220, 228], "q = (0, 0, 1/2)": [48, 50, 57, 57, 59, 62, 75, 76, 100, 104, 131, 136, 161, 167, 179, 182, 186, 190, 193, 195, 196, 215, 220, 227]}, "dispersion_cm-1": {"(ζ, 0, 0)": {"ζ = 0": [0, 0, 0, 50, 50, 69, 72, 73, 74, 144, 144, 153, 155, 160, 176, 182, 187, 189, 192, 195, 195, 212, 219, 228], "ζ = 1/4*": [15, 15, 26, 50, 50, 67, 69, 70, 71, 146, 147, 152, 156, 158, 179, 183, 187, 189, 192, 194, 195, 213, 219, 228], "ζ = 1/2*": [28, 28, 49, 50, 50, 60, 62, 62, 65, 136, 152, 152, 163, 165, 181, 183, 188, 189, 193, 193, 197, 213, 218, 229], "ζ = 3/4*": [38, 39, 48, 48, 53, 54, 56, 58, 76, 118, 157, 157, 168, 171, 181, 183, 187, 189, 191, 193, 201, 213, 217, 230], "ζ = 1": [42, 44, 45, 48, 50, 51, 54, 55, 94, 101, 159, 160, 170, 173, 181, 184, 186, 189, 191, 193, 203, 213, 217, 230]}, "(0, ζ, 0)": {"ζ = 0": [0, 0, 0, 50, 50, 69, 72, 73, 74, 144, 144, 153, 155, 160, 176, 182, 187, 189, 192, 195, 195, 212, 219, 228], "ζ = 1/4*": [29, 30, 48, 57, 58, 60, 64, 78, 78, 134, 136, 151, 162, 164, 170, 182, 185, 192, 193, 194, 196, 213, 219, 228], "ζ = 1/2*": [47, 48, 51, 52, 65, 70, 72, 74, 93, 118, 121, 144, 156, 173, 177, 182, 184, 191, 194, 195, 196, 213, 220, 228], "ζ = 3/4*": [48, 49, 50, 53, 55, 56, 60, 63, 98, 106, 136, 152, 164, 179, 181, 184, 184, 190, 193, 194, 199, 213, 218, 228], "ζ = 1": [42, 44, 45, 48, 50, 51, 54, 55, 94, 101, 159, 160, 170, 173, 181, 184, 186, 189, 191, 193, 203, 213, 217, 230]}, "(0, 0, ζ)": {"ζ = 0": [0, 0, 0, 50, 50, 69, 72, 73, 74, 144, 144, 153, 155, 160, 176, 182, 187, 189, 192, 195, 195, 212, 219, 228], "ζ = 1/8*": [15, 18, 28, 52, 53, 64, 67, 73, 78, 140, 143, 154, 158, 159, 176, 182, 187, 189, 192, 195, 195, 213, 219, 228], "ζ = 1/4*": [29, 34, 51, 58, 59, 60, 64, 71, 80, 132, 139, 145, 161, 166, 176, 181, 186, 190, 192, 195, 196, 214, 219, 228], "ζ = 3/8*": [41, 47, 53, 56, 63, 65, 70, 79, 82, 119, 134, 139, 161, 167, 178, 182, 186, 190, 193, 195, 196, 215, 219, 227], "ζ = 1/2": [48, 50, 57, 57, 59, 62, 75, 76, 100, 104, 131, 136, 161, 167, 179, 182, 186, 190, 193, 195, 196, 215, 220, 227]}}, "density_of_states": {"bin_width_cm-1": 20, "percent_of_modes": [0, 3, 20, 12, 2, 3, 7, 4, 11, 26, 8, 4]}, "mean_frequency_cm-1": 135, "mean_frequency_by_element_cm-1": {"Zn": 143, "Sn": 129, "Sb": 124, "As": 167}, "debye_temperature_of_the_mean_frequency_K": 260, "widest_gap_cm-1": 9, "branch_groups": [{"branches": 21, "range_cm-1": [0, 203], "kinetic_energy_percent": {"Sb": 42, "Sn": 26, "Zn": 25}}, {"branches": 2, "range_cm-1": [212, 220], "kinetic_energy_percent": {"As": 58, "Sn": 25, "Zn": 12}}, {"branches": 1, "range_cm-1": [227, 230], "kinetic_energy_percent": {"As": 54, "Zn": 41}}], "zero_point_energy_meV_per_atom": 25.2, "vibrational_free_energy_meV_per_atom": {"50 K": 24, "100 K": 18, "200 K": -7, "298 K": -43, "600 K": -198, "1000 K": -462}, "vibrational_entropy_J_per_K_mol_atoms": {"50 K": 6.6, "100 K": 16.3, "200 K": 30.6, "298 K": 40.0, "600 K": 57.0, "1000 K": 69.7}, "isochoric_heat_capacity_J_per_K_mol_atoms": {"50 K": 10.0, "100 K": 17.9, "200 K": 22.7, "298 K": 23.9, "600 K": 24.7, "1000 K": 24.8}, "isochoric_specific_heat_at_298_K_J_per_g_K": 0.237, "mean_on_site_force_constant_N_per_m": {"Zn": 94, "Sn": 145, "Sb": 136, "As": 144}, "rms_displacement_along_one_axis_at_298_K_Å": {"Zn": 0.122, "Sn": 0.107, "Sb": 0.106, "As": 0.104}, "rms_displacement_along_one_axis_at_0_K_Å": {"Zn": 0.05, "Sn": 0.04, "Sb": 0.04, "As": 0.043}, "rms_displacement_by_axis_at_298_K_Å": {"Zn": {"a": 0.122, "b": 0.123, "c": 0.123}, "Sn": {"a": 0.105, "b": 0.108, "c": 0.108}, "Sb": {"a": 0.106, "b": 0.106, "c": 0.105}, "As": {"a": 0.103, "b": 0.104, "c": 0.104}}}, "ground_state": {"method": "r²SCAN+rVV10", "program": "dft", "energy_above_hull_meV_per_atom": 11, "magnetic_order": "none"}, "notes_on_the_results": {"notes": ["For the interpolation, each force constant is shared among its pair's periodic images, with weights that fall as the seventh power of their distance, and the shares are then adjusted to meet Born and Huang's conditions of rotational invariance and zero stress. That leaves the modes at the superlattice's own wavevectors as they were calculated.", "With so small a gap the electrons are smeared by 0.15 eV, as a metal's are, which can put some of them across it.", "The zone's boundary is listed only where a wave doubles the cell. The softest mode there has 51% of its kinetic energy on Sb, 32% on Sn and 14% on Zn.", "The dispersion's lines are in the reciprocal axes of the conventional cell, and run from Γ up to the wave that doubles the primitive cell. A point with * is interpolated, which is least sure for the lowest branches, and can make a real mode imaginary, or an imaginary one real. Without the LO–TO splitting, its longitudinal modes may be too low at ζ = 0, and any interpolated point is less sure.", "The remaining notes are on the crystal's structure and ground state.", "In r²SCAN+rVV10, a gap as narrow as this crystal's is often half the real one, or less."]}, "run_times": {"this_property": ["r²SCAN+rVV10 single point, 114 runs: from 19 s (8 atoms, 384 k-points) to 75 s (16 atoms, 192 k-points) on 16 vCPUs (AMD EPYC), summing to 91 min.", "phonopy, phonon spectrum and thermal properties from given force constants (8 atoms): 2 s on 4 vCPUs (AMD EPYC).", "phonopy, phonon spectrum and thermal properties from given force constants (8 atoms): 2 s on 1 vCPU (Intel Xeon).", "phonopy, phonon density of states from given force constants (8 atoms): 1 s on 1 vCPU (Intel Xeon).", "phonopy, phonon dispersion from given force constants (8 atoms): 1 s on 1 vCPU (Intel Xeon).", "Together these used 24 vCPU-hours."]}}